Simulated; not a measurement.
{"formula": "V4FeIr5", "space_group": "P4/mmm", "property": "relaxed structure and formation energy", "method": {"name": "r²SCAN", "program": "dft", "known_error": "On magnetic metals in our tests, it missed measured formation enthalpies by 0.08 eV per atom and volumes by 2% on average. Its competing phases and elements may have used any of our builds. Put on one zero, their energies agreed within 0.13 meV per atom in nine of ten, but about one magnetic run in fifty ended in another state."}, "notes": ["A learned potential took the relaxation's first steps, and DFT finished it. No distortion of lower symmetry was looked for, except any that an order of spins or orbitals brings, so the crystal may be unstable against one.", "The values with spin–orbit coupling rest on a further run, with no atom moved and the spins started along c. All the others leave it out.", "The hull is built from a list of measured and predicted phases of these elements, in the same method. Most of those were relaxed by a learned potential and then loosely by DFT, which in a few left the potential's cell as it was.", "In our tests the cohesive energies of 22 transition metals missed by 0.4 eV per atom on average, and a compound carries its elements' errors in proportion.", "The states at the Fermi level are averaged over about 0.1 eV.", "A label such as V1 counts that element's sites, in the structure's order.", "The formation energy is relative to bcc V, ferromagnetic bcc Fe and fcc Ir.", "Our list of phases has no other structure of this formula, so none was compared.", "r²SCAN puts the magnetic metals Cr, Fe and Co too low in energy beside many of their compounds, so one that has been made can seem unstable, most of all where that element is among its competing phases. In our tests, the formation energies of CoSb, Co₂P, Zr₂Co, HfCo₂, FeGe, FeSi and Cr₃Si lay about 0.1 to 0.2 eV per atom above measured ones, but those of Pt's alloys with Cr or Fe (CrPt₃, FePt, FePt₃ and Fe₃Pt) lay about as far below.", "r²SCAN can give a metal moments that are too large, or that the real one lacks, and can choose the wrong order."], "caution": "Some of these results are doubtful; see the notes after them.", "values": {"formation_energy_eV_per_atom": -0.481, "energy_above_hull_meV_per_atom": 58, "cohesive_energy_eV_per_atom": 6.38, "band_gap_eV": 0.0, "states_at_fermi_level_per_eV_per_atom": 0.76, "unenhanced_sommerfeld_coefficient_mJ_per_K2_per_mol_of_atoms": 1.79, "density_g_per_cm3": 14.82, "volume_Å3_per_atom": 13.68, "magnetic_order": "antiferromagnetic", "kind_of_order_is_decided_in_this_method": true, "net_moment_μB_per_formula_unit": 0.0, "formation_energy_with_spin_orbit_eV_per_atom": -0.48, "band_gap_with_spin_orbit_eV": 0.0, "states_at_fermi_level_with_spin_orbit_per_eV_per_atom": 0.8, "dimensions_of_bonding": 3, "is_polar": false, "nearest_neighbours_Å": {"Fe–Ir": 2.63, "V–Ir": 2.64}, "neighbours": {"V1": "8 Ir (4 at 2.64 and 4 at 2.67 Å) and 4 V at 2.76 Å [cuboctahedron]", "V2": "8 Ir at 2.66 Å and 4 V at 2.76 Å [cuboctahedron]", "Fe": "8 Ir at 2.63 Å and 4 Fe at 2.76 Å [cuboctahedron]", "Ir1": "8 V at 2.66 Å and 4 Ir at 2.76 Å [cuboctahedron]", "Ir2": "4 Fe at 2.63 Å, 4 V at 2.64 Å and 4 Ir at 2.76 Å [cuboctahedron]", "Ir3": "8 V (4 at 2.66 and 4 at 2.67 Å) and 4 Ir at 2.76 Å [cuboctahedron]"}, "shortest_distances_of_other_pairs_Å": {"V–Fe": 3.53}, "lowest_mixture_of_other_formulas": [{"formula": "VIr", "space_group": "Cmmm", "share_of_atoms": 0.733, "formation_energy_eV_per_atom": -0.605, "structure_is_from": "the Materials Project"}, {"formula": "Fe3Ir", "space_group": "P4/mmm", "share_of_atoms": 0.133, "formation_energy_eV_per_atom": -0.164, "structure_is_by_analogy": true}, {"formula": "VIr3", "space_group": "P6_3/mmc", "share_of_atoms": 0.133, "formation_energy_eV_per_atom": -0.554, "structure_is_from": "the Materials Project"}], "energy_above_that_mixture_meV_per_atom": 58}, "structure": {"cell": {"a": 2.764, "c": 17.91}, "sites": [["V", "2g", 0, 0, 0.1972], ["V", "2g", 0, 0, 0.3992], ["Fe", "1a", 0, 0, 0], ["Ir", "1d", 0.5, 0.5, 0.5], ["Ir", "2h", 0.5, 0.5, 0.0982], ["Ir", "2h", 0.5, 0.5, 0.2985]], "relaxed_in": "r²SCAN", "before_relaxation": {"source": "a calculated one from the Alexandria database", "space_group": "P4/mmm", "cell": {"a": 2.746, "c": 18.315}, "sites": [["V", "2g", 0, 0, 0.1981], ["V", "2g", 0, 0, 0.3995], ["Fe", "1a", 0, 0, 0], ["Ir", "1d", 0.5, 0.5, 0.5], ["Ir", "2h", 0.5, 0.5, 0.0992], ["Ir", "2h", 0.5, 0.5, 0.2989]]}}, "notes_on_the_results": {"notes": ["The VIr₃ in the mixture lies 19 meV per atom below a measured form, which is in space group Pm-3m (COD 1538096).", "In its magnetic order, a distortion shifts atoms by up to 0.03 Å, which is averaged out in the structure that is given."]}, "run_times": {"relaxation_and_ground_state": ["The learned potential PET-OMat, first guess at the structure, which DFT may not use (10 atoms): 22 s on 4 vCPUs (Intel Xeon).", "r²SCAN single point, 12 runs: from 13 s (10 atoms, 72 k-points, spin-polarised) to 74 s (20 atoms, 128 k-points, spin-polarised, light settings) on 4 vCPUs, summing to 5.0 min.", "r²SCAN single point, 12 runs (spin-polarised): from 13 s (10 atoms, 676 k-points) to 85 s (40 atoms, 200 k-points) on 16 vCPUs (AMD EPYC), summing to 9.4 min.", "r²SCAN relaxation, 10 runs (spin-polarised): from 23 s (10 atoms, 676 k-points, 5 steps) to 3.4 min (40 atoms, 200 k-points, 6 steps) on 16 vCPUs (AMD EPYC), summing to 13 min.", "r²SCAN single point (20 atoms, 162 k-points, spin-polarised, light settings): 31 s on 16 vCPUs (AMD EPYC).", "r²SCAN single point with band energies (40 atoms, 200 k-points, bands at 124 k-points, spin-polarised): 4.2 min on 16 vCPUs (AMD EPYC).", "r²SCAN single point with density of states (40 atoms, 50 k-points, 400-point k-mesh for the density of states, spin-polarised): 1.8 min on 16 vCPUs (AMD EPYC).", "r²SCAN+SOC single point with density of states (40 atoms, 50 k-points, 400-point k-mesh for the density of states): 14 min on 16 vCPUs (Intel Xeon).", "Together these used 12 vCPU-hours."]}}